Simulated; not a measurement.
{"formula": "Ca3Ga2Ge4O14", "space_group": "C2", "property": "spin–orbit splittings at the band edges", "method": {"name": "r²SCAN with spin–orbit coupling", "program": "dft", "known_error": "In our tests on 11 semiconductors with no atom heavier than tellurium, r²SCAN's split-off energies were typically 5% under the measured ones (in Carrier and Wei, arXiv:cond-mat/0403409), while its gaps are usually too narrow, and its spin splittings have had only one test against measurement (Sakano et al., arXiv:1205.3005)."}, "notes": ["The bands, and so the gap, were made self-consistent with spin–orbit coupling, with no atom moved.", "Coordinates of k are in the reciprocal axes of the conventional cell.", "The remaining notes are on the crystal's structure and ground state.", "The gap in r²SCAN is typically 20 to 30% too narrow, by our tests."], "values": {"r²SCAN_gap_without_the_coupling_eV": 3.95, "r²SCAN_gap_with_the_coupling_eV": 3.95, "valence_top_at": "near k = (0.04, 0.04, −0.42)", "conduction_bottom_at": "Γ", "valence_spin_splitting_meV": 5, "valence_spin_splitting_coefficient_α_eV_Å": "under 0.05", "conduction_spin_splitting_meV": 0, "conduction_spin_splitting_coefficient_α_eV_Å": "under 0.05"}, "structure": {"cell": {"a": 13.868, "b": 8.166, "c": 4.97, "beta": 91.39}, "sites": [["Ca", "2a", 0, 0, 0], ["Ca", "4c", 0.2137, 0.3821, 0.9998], ["Ga", "4c", 0.1141, 0.7143, 0.4829], ["Ge", "2a", 0, 0.5912, 0], ["Ge", "2b", 0, 0.345, 0.5], ["Ge", "4c", 0.1688, 0.0919, 0.4663], ["O", "4c", 0.0351, 0.7608, 0.7634], ["O", "4c", 0.0681, 0.4384, 0.7556], ["O", "4c", 0.0713, 0.2045, 0.3127], ["O", "4c", 0.1095, 0.5579, 0.2168], ["O", "4c", 0.1539, 0.9033, 0.2997], ["O", "4c", 0.1651, 0.089, 0.8101], ["O", "4c", 0.2308, 0.6812, 0.6817]], "relaxed_in": "r²SCAN", "starting_structure": "a calculated one from the Materials Project"}, "ground_state": {"method": "r²SCAN", "program": "dft", "energy_above_hull_meV_per_atom": 31, "magnetic_order": "none"}, "notes_on_the_results": {"notes": ["Without the coupling, neither edge is a threefold level that lies clear of the other bands, so no split-off energy is given.", "Spins at the valence edge: the band's two branches lie 5.0 meV apart. The edge lies 0.112 Å⁻¹ from the zone-boundary point k = (0, 0, 0.5), where time reversal makes them meet, and under 1 meV higher than the band there. Near that point they have no splitting that is linear in k, or one with a coefficient under 0.05 eV Å. The fit gives about 0.027, which is too small to be resolved here.", "Spins at the conduction edge: the band's two branches lie within 1 meV of each other. Near Γ they have no splitting that is linear in k, or one with a coefficient under 0.05 eV Å."]}, "run_times": {"this_property": ["r²SCAN+SOC single point with band energies (23 atoms, 36 k-points, with a search for the band edges over many further k-points): 2.1 min on 16 vCPUs (AMD EPYC)."]}}